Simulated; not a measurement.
{"material": "amorphous Si₈₉H₁₁ at 2.263 g/cm³", "nominal_atomic_percent": {"H": 11.0, "Si": 89.0}, "how_its_cells_were_made": "Learned potentials (NEPs) cooled 6 melts of about 109 atoms (starting temperature 2000 to 2200 K) at 4.6 to 300 K/ps, at the stated density. Of several coolings of each, the amorphous one of lowest energy was annealed by the learned potential PET-MAD. The amorphous ones were 4 from NEP89 and 2 from the NEP fitted to PBEsol. VASP, in r²SCAN+rVV10 without spin, then relaxed each glass's atoms at 0 K. Springs hindered gas molecules from forming while it was hot. The density is an input. So fast a quench leaves far more dangling bonds than a real film has, and the composition may really crystallise or unmix.", "cell": "Number 1 of 6. One cell's values scatter about the glass's.", "atoms_in_the_cell": {"H": 12, "Si": 96}, "structure": {"method": "A learned potential's quench, last relaxed in r²SCAN+rVV10 by our DFT code.", "cubic_cell_side_angstrom": 12.572, "positions_angstrom": {"H": [[6.77, 1.09, 8.03], [6.39, 4.67, 5.93], [7.34, 5.62, 8.18], [2.99, 6.43, 10.75], [4.91, 4.38, 7.93], [12.39, 5.89, 8.02], [4.06, 11.5, 0.31], [6.59, 8.32, 11.26], [3.39, 0.65, 0.89], [7.16, 7.3, 9.47], [0.83, 8.69, 11.97], [3.51, 12.14, 11.17]], "Si": [[11.86, 6.35, 1.38], [3.8, 8.55, 12.52], [11.74, 3.89, 11.05], [0.57, 8.27, 2.09], [2.78, 6.57, 6.93], [10.74, 7.89, 10.82], [0.75, 0.96, 0.05], [7.11, 3.2, 3.16], [2.37, 3.16, 2.41], [9.86, 4.24, 7.72], [2.98, 9.03, 10.38], [4.33, 6.55, 3.49], [8.03, 11.08, 9.43], [7.02, 8.25, 2.44], [4.03, 2.13, 10.18], [4.8, 9.49, 5.2], [1.25, 5.56, 8.31], [0.37, 4.44, 2.16], [8.51, 5.15, 0.07], [3.18, 1.85, 8.01], [4.42, 2.29, 6.1], [3.28, 8.8, 6.85], [5.93, 10.25, 2.06], [7.66, 4.21, 8.53], [1.37, 3.32, 7.8], [12.24, 10.14, 0.91], [5.06, 10.48, 12.5], [1.58, 10.3, 7.21], [1.88, 2.28, 11.09], [4.89, 4.0, 11.24], [12.29, 8.83, 4.25], [0.8, 10.85, 5.13], [0.14, 2.4, 9.48], [4.16, 3.62, 0.91], [10.4, 8.27, 8.47], [1.48, 0.99, 2.29], [11.85, 1.11, 3.06], [11.72, 1.65, 5.25], [2.96, 3.4, 4.69], [9.04, 11.93, 1.37], [7.76, 12.29, 5.19], [0.57, 11.43, 11.76], [0.38, 5.2, 4.46], [11.08, 3.0, 1.98], [7.98, 0.82, 8.87], [6.47, 3.34, 6.63], [3.83, 10.1, 3.15], [2.48, 11.31, 10.5], [9.94, 6.55, 6.92], [7.31, 11.92, 2.9], [10.13, 9.36, 0.07], [6.33, 7.43, 8.24], [5.91, 11.28, 10.43], [4.65, 5.85, 8.06], [9.39, 0.72, 12.13], [11.74, 0.44, 8.54], [4.71, 1.34, 0.83], [9.9, 1.76, 7.99], [4.64, 9.03, 8.68], [6.21, 7.75, 4.58], [12.46, 9.39, 8.69], [4.46, 6.02, 10.34], [9.67, 11.08, 5.87], [4.52, 0.45, 4.69], [2.63, 12.11, 8.31], [5.53, 4.85, 2.35], [5.71, 11.48, 6.06], [6.75, 6.38, 1.03], [10.05, 6.4, 2.9], [10.62, 5.83, 11.87], [0.8, 3.2, 5.58], [11.08, 11.59, 2.38], [2.65, 5.68, 4.84], [4.86, 11.32, 8.31], [2.99, 8.16, 2.11], [5.9, 1.15, 2.77], [0.69, 8.14, 10.58], [11.65, 11.2, 10.01], [2.52, 11.97, 3.76], [7.67, 1.75, 10.98], [11.29, 6.75, 4.96], [7.28, 4.02, 10.91], [1.42, 5.92, 10.59], [5.61, 0.83, 11.32], [10.31, 9.97, 3.86], [5.62, 7.34, 11.85], [1.24, 4.26, 12.18], [9.84, 2.8, 5.89], [11.25, 2.1, 12.46], [8.76, 9.69, 7.56], [9.07, 4.2, 2.17], [11.75, 12.19, 6.29], [9.62, 11.15, 11.14], [7.79, 7.7, 6.45], [7.8, 2.13, 5.18], [9.27, 8.57, 2.25]]}}, "density": {"method": "It's an input.", "g_per_cm3": 2.26}, "pressure": {"method": "The static pressure at that density, in r²SCAN+rVV10 by our DFT code.", "known_error": "It was within 1.5 GPa of VASP's in 19 films. It depends on the quench, and isn't a prediction of a deposited film's stress.", "gpa": 1.6}, "thermal_conductivity": {"method": "Calculated by the harmonic theory of Allen and Feldman, in r²SCAN+rVV10 without spin, by our plane-wave PAW DFT code. That relaxed the cell's atoms again at its volume, to 0.003 eV/Å, and found its force constants by perturbation theory, at 500 eV and the k-point (¼, ¼, ¼). They were interpolated to 4×4×4 wavevectors. The long-ranged forces of the Born charges are left out in this cell, where the filled and empty levels at that k-point, which may be a defect's, lie within 0.5 eV, and the levels there are smeared by 0.05 eV. A mode's diffusivity sums its couplings to the others by the heat flux, and we gave that sum's delta function a Gaussian's standard deviation of 1.1 meV, which is four spacings of the lower half of the modes. The modes have Bose–Einstein statistics, and the structure is frozen at every temperature. Anharmonicity, the long free paths of sound waves, any electrons' heat and a film's interfaces are left out.", "known_error": "It failed its check, and can read far too low. For 17 films of silicon nitride, silicon and carbon at room temperature, it gave a median 0.7 of the measured value, and 0.4 to 1.0 for eight in ten. It told them apart no better than one constant does. Hydrogenated silicon came out at a third of the measured value, and a bulk diamond-like carbon at under a tenth. Three carbon films read 0.8 to 1.5 at room temperature, and 0.4 to 0.9 at 100 K.", "cautions": ["Some of these results are doubtful; see the notes after them."], "at_300_k_w_per_m_k": 0.706, "along_x_y_and_z_at_300_k_w_per_m_k": [0.641, 0.723, 0.755], "by_temperature_w_per_m_k": {"100 K": 0.431, "150 K": 0.561, "200 K": 0.635, "250 K": 0.679, "300 K": 0.706, "400 K": 0.737, "500 K": 0.752, "600 K": 0.761}, "notes_on_the_results": {"cautions": ["In this cell, halving or doubling the Gaussian changes the value at 300 K by 10%.", "In this cell, halving or doubling the Gaussian changes the value at 100 K by 16%."]}}, "run_times": ["r²SCAN+rVV10 relaxation, perturbation theory and Allen–Feldman sums in our DFT code (108 atoms): 1,558 s on 16 vCPUs (AMD EPYC)."]}